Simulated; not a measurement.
{"formula": "InAlSb2", "space_group": "R3m", "property": "Seebeck coefficient against doping and temperature", "of": {"carriers": "holes"}, "method": {"name": "Boltzmann equation at a constant relaxation time, on HSE06's bands with spin–orbit coupling, as our own script fitted them to its levels and r²SCAN's", "program": "The DFT code and BoltzTraP2 26.3.1", "known_error": "In our tests on 16 doped crystals with gaps under 1 eV in r²SCAN, it missed 66 measured coefficients by 20 μV/K in the median, and nine in ten by under 70."}, "notes": ["BoltzTraP2 interpolated the bands from 280 k-points that symmetry leaves distinct, and misses further points near the edges by about 1 meV.", "Each mass is that of one parabolic band with as many holes and the same conductivity or Seebeck coefficient.", "The values without an axis are for grains of all orientations side by side.", "While one sign of carrier conducts, the coefficient depends on how the relaxation time changes with energy, and not on its length. The second set of values has scattering in proportion to the density of states, which in doped crystals missed measurements by more, nearly always falling short, and sometimes had the wrong sign.", "Doping only moves the Fermi level in the static crystal's bands, which is crude at 10²¹ per cm³. Phonon drag and polarons are left out, and whether the crystal can be so doped or so heated isn't calculated.", "The remaining notes are on the crystal's structure and ground state.", "Without spin–orbit coupling, a narrow gap in r²SCAN+rVV10 of a compound of Sb, Te, Hg or Tl can be too wide as well as too narrow.", "With spin–orbit coupling a gap in r²SCAN+rVV10 is usually too narrow, so it needn't be nearer the real one than the gap without."], "caution": "Some of these results are doubtful; see the notes after them.", "structure": {"cell": {"a": 4.48, "c": 21.959}, "sites": [["In", "3a", 0, 0, 0], ["Al", "3a", 0, 0, 0.4989], ["Sb", "3a", 0, 0, 0.1285], ["Sb", "3a", 0, 0, 0.6199]], "relaxed_in": "r²SCAN+rVV10", "starting_structure": "a calculated one from the Alexandria database"}, "values": {"net_doping_per_cm3": [1e+18, 1e+19, 1e+20, 1e+21], "seebeck_coefficient_microvolt_per_K": {"300 K": [315, 154, 77, null], "600 K": [461, 276, 138, null], "900 K": [531, 355, 188, null]}, "seebeck_coefficient_with_scattering_by_density_of_states_microvolt_per_K": {"300 K": [225, 66, 32, null], "600 K": [346, 163, 60, null], "900 K": [404, 237, 95, null]}, "seebeck_coefficient_by_axis_microvolt_per_K": {"a": {"300 K": [309, 148, 73, null], "600 K": [452, 267, 134, null], "900 K": [525, 347, 183, null]}, "c": {"300 K": [371, 205, 95, null], "600 K": [519, 327, 158, null], "900 K": [559, 390, 205, null]}}, "conductivity_over_relaxation_time_1e18_per_ohm_m_s": {"300 K": [0.12, 1.0, 6.9, null], "600 K": [0.086, 0.81, 6.8, null], "900 K": [0.074, 0.71, 6.5, null]}, "conductivity_over_relaxation_time_by_axis_1e18_per_ohm_m_s": {"a": {"300 K": [0.17, 1.3, 8.4, null], "600 K": [0.11, 1.0, 8.1, null], "900 K": [0.092, 0.88, 7.7, null]}, "c": {"300 K": [0.032, 0.32, 4.0, null], "600 K": [0.036, 0.37, 4.0, null], "900 K": [0.039, 0.38, 4.0, null]}}, "undoped_seebeck_coefficient_microvolt_per_K": {"600 K": -336, "900 K": -246}, "undoped_seebeck_coefficient_with_scattering_by_density_of_states_microvolt_per_K": {"600 K": -542, "900 K": -302}, "undoped_seebeck_coefficient_by_axis_microvolt_per_K": {"a": {"600 K": -256, "900 K": -199}, "c": {"600 K": -611, "900 K": -393}}, "undoped_conductivity_over_relaxation_time_1e18_per_ohm_m_s": {"600 K": 0.00035, "900 K": 0.016}, "undoped_conductivity_over_relaxation_time_by_axis_1e18_per_ohm_m_s": {"a": {"600 K": 0.00041, "900 K": 0.018}, "c": {"600 K": 0.00024, "900 K": 0.012}}, "undoped_carriers_of_each_sign_per_cm3": {"600 K": 1400000000000000.0, "900 K": 7.6e+16}, "fermi_level_below_the_valence_band_top_eV": {"300 K": [-0.03, 0.05, 0.18, null], "600 K": [-0.13, -0.01, 0.16, null], "900 K": [-0.27, -0.09, 0.13, null]}, "conductivity_mass_in_electron_masses": {"300 K": [0.23, 0.28, 0.41, null], "600 K": [0.33, 0.35, 0.42, null], "900 K": [0.39, 0.39, 0.44, null]}, "seebeck_mass_in_electron_masses": {"300 K": [0.25, 0.29, 0.58, null], "600 K": [0.39, 0.42, 0.59, null], "900 K": [0.51, 0.52, 0.62, null]}, "highest_power_factor_over_relaxation_time_1e10_W_per_m_K2_s": {"300 K": 4.2, "600 K": 14, "900 K": 27}, "doping_at_that_power_factor_per_cm3": {"300 K": 1e+20, "600 K": 2e+20, "900 K": 3e+20}, "seebeck_coefficient_at_that_power_factor_microvolt_per_K": {"300 K": 66, "600 K": 100, "900 K": 120}, "with_a_coefficient_of_at_least_100_microvolt_per_K": {"highest_power_factor_over_relaxation_time_1e10_W_per_m_K2_s": {"300 K": 3.2}, "doping_at_that_power_factor_per_cm3": {"300 K": 4e+19}, "seebeck_coefficient_at_that_power_factor_microvolt_per_K": {"300 K": 101}}, "gap_of_these_bands_eV": 0.91}, "ground_state": {"method": "r²SCAN+rVV10", "program": "dft", "energy_above_hull_meV_per_atom": 15, "magnetic_order": "none"}, "notes_on_the_results": {"notes": ["The bands are r²SCAN's, corrected by a fit to HSE06's own levels at 58 k-points. Near the edges the fit misses a point that is left out of it by about 3 meV, on average.", "The bands have a gap of 0.91 eV, against a gap of 0.72 eV in r²SCAN with spin–orbit coupling.", "Within 0.3 eV of their top, the valence bands have maxima at Γ (one valley) and at Γ (one valley, 0.14 eV lower).", "The undoped crystal's own electrons and holes change the coefficient by 10 μV/K or more up to 10¹⁸ per cm³ at 900 K, and the second set's often at heavier doping and lower temperature too. Those values hang on the gap, and on giving electrons and holes the same relaxation time.", "The undoped values hang on the gap, and the coefficient above all on the assumption that electrons and holes have the same relaxation time. At 600 and 900 K they hold only for a perfect crystal, since a real one's defects can outnumber so few carriers. At 300 K the gap is too wide for the sums to give them.", "A null Seebeck coefficient at one doping is where the Fermi level would lie over 0.5 eV beyond the gap, which wasn't calculated.", "The highest power factor is sought among the dopings of 10¹⁷ to 10²¹ per cm³ that give the coefficient the carriers' own sign, and leave the Fermi level within 0.5 eV of the gap. At 300 K its coefficient is under 100 μV/K in size, so the carriers' own conduction of heat would leave a poor thermoelectric.", "The remaining notes are on the crystal's structure and ground state.", "The crystal lies 15 meV per atom above another structure of this formula, one from Alexandria in space group I-42d."]}, "run_times": {"this_property": ["r²SCAN single point, 2 runs (4 atoms): 4 s (108 k-points) and 7 s (338 k-points) on 4 vCPUs (AMD EPYC).", "r²SCAN single point with band energies, 2 runs (4 atoms, 196 k-points): 6 s (bands at 3 k-points) and 10 s (bands at 98 k-points) on 4 vCPUs (AMD EPYC).", "r²SCAN+SOC single point with band energies, 4 runs (4 atoms, 196 k-points): from 14 s (bands at 10 k-points) to 21 s (bands at 42 k-points) on 4 vCPUs (AMD EPYC), summing to 67 s.", "r²SCAN+SOC single point with band energies, 2 runs (4 atoms, 196 k-points): 16 s (bands at 133 k-points) and 20 s (bands at 132 k-points) on 16 vCPUs (AMD EPYC).", "Gaussian-process model of a hybrid's correction to the bands, 3 runs: 1 to 2 s each on 4 vCPUs (Intel Xeon), summing to 5 s.", "HSE06+SOC single point with band energies, 2 runs (4 atoms, 64 k-points, light settings): 79 s (bands at 28 k-points) and 83 s (bands at 20 k-points) on 16 vCPUs (AMD EPYC).", "BoltzTraP2, band interpolation and Boltzmann transport (4 atoms, 12 bands, 280 irreducible k-points): 17 s on 4 vCPUs (Intel Xeon).", "BoltzTraP2, band interpolation and search for valleys (4 atoms, 12 bands, 280 irreducible k-points): 16 s on 4 vCPUs (Intel Xeon).", "Together these used 62 vCPU-minutes."]}}